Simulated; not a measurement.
{"fragment": "Mo(cyclo[CCHCHCHCH])", "formula": "MoC5H4", "face": "tetragonal MoSi₂(112)", "about": "Part of a network of reactions for the thermal atomic layer deposition of MoSi2 on itself. The slab was cut from the crystal at rev-vdW-DF2's lattice (a = 3.215, c = 7.867 Å), and is 8.3 Å thick, with its lowest 57% of atoms held and Si outermost. In rev-vdW-DF2 it had the lowest surface energy of 19 endings of 9 low-index faces that aren't polar, each in its smallest cell, at chemical potentials midway between those of the film's equilibria with its two neighbouring solids. In rev-vdW-DF2's tests of this slab with Cl, CO and an adatom, a finer k-mesh than the energies' moved an energy of adsorption by up to 0.02 eV (1.8%), a wider cell (where the site was the same) by 0.03 eV (2.3%), and more held layers by 0.09 eV (7.4%), where the percentages are of those energies' mean size. Its outer atoms shift off their symmetric places, in patterns that lie within 0.02 eV a cell of one another. The film is taken to be this form of the crystal, though it may grow in another, or be amorphous.", "method": "Plane-wave PAW DFT. rev-vdW-DF2 made the structures and vibrations, from starts that learned potentials proposed, and r²SCAN+rVV10, optB88-vdW and RPBE are single points on those structures. optB88-vdW is close kin to rev-vdW-DF2, so their agreement shows little, and RPBE has no dispersion, so it binds large fragments too weakly. A star marks what is adsorbed. Each fragment is alone in its cell on a clean face, where a film that grows is crowded and rough. Energies are electronic, with no zero-point energy unless they say so. The slab is Mo24Si60, with its lowest 48 atoms held, in a cell of 1.24 nm² by 25 Å, with a dipole correction. Its k-mesh is 2×2 shifted for structures and 3×3 for energies, which are extrapolated from a Gaussian smearing of 0.2 eV. Each energy had a search for lower electronic states. rev-vdW-DF2's also tested for a magnet, and the other methods have spin only where it found one. Free molecules and solids were relaxed in rev-vdW-DF2 too, in cells and meshes of their own, and each method has one cutoff for them and the slab. Atoms count as bonded within 1.22 times the sum of their covalent radii plus 0.1 Å, and hollows of different stacking aren't told apart. Wavenumbers are with the slab held still, so by the reduced mass the stretch of a bond to one of its atoms is too low, by up to about half where that atom is much the lighter.", "search": "The learned potential PET-MAD relaxed 112 starts, which were made by docking it at random sites. It then tried 96 changes to the lowest. Another learned potential relaxed 144 more starts. DFT relaxed 2 of the proposed structures.", "known_errors": ["Against 9 binding energies of H, O and small molecules on Ru, Rh and Ir, derived from measurements, the mean absolute error was 0.33 eV (29% of the mean size) in rev-vdW-DF2, 0.49 (43%) in r²SCAN+rVV10, 0.33 (29%) in optB88-vdW and 0.29 (25%) in RPBE. In rev-vdW-DF2, all of them were too strong. RPBE's error is mostly that of NH₃ and two alkanes, which it binds too weakly or not at all. In rev-vdW-DF2, 7 differences between them of over 0.2 eV (0.61 on average) were 25% off, and 100% had the right sign. So rev-vdW-DF2 missed our pass mark (0.2 eV and 25%, with differences under 50% off and 85% right in sign). Trends between faces are barely tested. No measured case had a halogen, a precursor or a large ligand, or was on Mo or a compound.", "In all 26 whole reactions that were checked against tabulated enthalpies (of metal halides, carbonyls and RuO₄), all four methods put the way from the gaseous precursor to the film too far uphill, by a mean 1.6 to 1.9 eV a molecule (47% to 57% of the mean size). Their spread doesn't show this error, and how it's shared among the steps is unknown.", "A random 75 early fragments were searched again, about three times as hard and from another seed. In rev-vdW-DF2 that found a state over 0.1 eV lower (3% of a mean formation energy) in 6 of them, by at most 0.8 eV. The larger ones among them had had about 50 to 65 starts on PET-MAD, where later ones have 112."], "first_starts_that_became_something_else_on_PET-MAD": {"Mo(cyclo[CCCHCHCH])* + H*": 2, "MoH(cyclo[CCCHCHCH])*": 2}, "formation_energy_eV": {"reaction": "Mo(solid) + 5 CH4(g) → Mo(cyclo[CCHCHCHCH])* + 8 H2(g)", "rev-vdW-DF2": 4.01, "r²SCAN+rVV10": 4.54, "optB88-vdW": 4.07, "RPBE": 5.21, "range": "1.20 eV, 27% of their mean size (0.53 eV without RPBE)", "signs": "agree"}, "in_rev-vdW-DF2": {"bonded": "Mo to 2 Mo and 5 Si; C to 1 Si", "bonds_to_the_slab_Å": {"Mo1–Si(s)": [2.51, 2.52, 2.54, 2.56, 2.6], "Mo1–Mo(s)": [3.23, 3.26], "C2–Si(s)": [1.9]}, "own_bonds_Å": {"Mo1–C2": 2.23, "Mo1–C3": 2.3, "C2–C3": 1.45, "Mo1–C5": 2.38, "C3–C5": 1.43, "Mo1–C7": 2.38, "C5–C7": 1.43, "Mo1–C9": 2.29, "C2–C9": 1.46, "C7–C9": 1.42}, "bader_charge_e": -0.49, "bader_charges_e": {"Mo1": 0.54, "C2": -0.76, "C3": -0.14, "C5": -0.12, "C7": -0.12, "C9": -0.14}, "work_function_eV": {"clean": 4.58, "with_it": 4.23}, "d_band_centre_of_the_bonded_atoms_when_clean_eV": -0.28, "largest_move_of_a_slab_atom_Å": 0.46, "poses_and_their_eV_above_it_on_the_structures_mesh": [["Mo to 2 Mo and 5 Si; C to 1 Si", 0.0], ["Mo to 2 Mo and 5 Si; C to 1 Si", 0.96]], "structure_Å": "Mo1 0.00 0.00 0.79; C2 0.70 -1.76 1.98; C3 -0.64 -1.46 2.45; H4 -1.50 -2.11 2.32; C5 -0.65 -0.18 3.07; H6 -1.52 0.31 3.52; C7 0.68 0.34 3.05; H8 1.00 1.29 3.46; C9 1.51 -0.62 2.40; H10 2.57 -0.50 2.20; Si(s) 0.06 0.07 -1.77; Mo(s) -0.71 2.51 -1.16; Mo(s) 2.48 -0.72 -1.16; Si(s) 1.58 1.65 -0.26; Si(s) -1.52 -1.57 -0.51; Si(s) -2.26 0.84 0.04; Si(s) 0.93 -2.35 0.19"}, "run_times": ["a search for a fragment's poses with the learned potential PET-MAD (94 atoms): 865 s on 16 vCPUs (AMD EPYC).", "relaxations with a learned potential, and not DFT (94 atoms): 36 s on one shared H100.", "rev-vdW-DF2 relaxation of a slab, 3 runs (84 to 94 atoms): 23 to 210 s each on 16 vCPUs (AMD EPYC, Intel Xeon).", "rev-vdW-DF2 single point on a slab, with a search for lower electronic states, 3 runs (84 to 94 atoms): 16 to 311 s each on 16 vCPUs (AMD EPYC).", "r²SCAN+rVV10 single point on a slab, with a search for lower electronic states, 2 runs (84 to 94 atoms): 92 to 152 s each on 16 vCPUs (AMD EPYC).", "optB88-vdW single point on a slab, with a search for lower electronic states, 2 runs (84 to 94 atoms): 29 to 41 s each on 16 vCPUs (AMD EPYC).", "RPBE single point on a slab, with a search for lower electronic states, 2 runs (84 to 94 atoms): 30 to 41 s each on 16 vCPUs (AMD EPYC).", "rev-vdW-DF2 force constants of an adsorbate by finite differences in the DFT code, 2 runs (94 atoms): 416 to 426 s each on 16 vCPUs (AMD EPYC)."]}